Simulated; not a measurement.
{"material": "P6₃/mmc TiSe(10-10) on P6₃/mmc MoSe₂(0001)", "family": "metals on semiconductors and insulators", "design": {"substrate": "MoSe2", "film": "TiSe", "fit": 1}, "method": "One abrupt interface between two stoichiometric slabs in vacuum, at 0 K, with the film strained to the substrate. Indices are on the axes of each space group's standard setting. Each crystal was relaxed beforehand in r²SCAN+rVV10 in VASP. The learned potential PET-MAD ranked its faces and endings, and with D3 chose the arrangement, and but for magnetic metals and some other magnets set the film's thinning and inner displacements and each slab's far face, which DFT holds as they are. r²SCAN+rVV10 in our DFT code (PAW, 480 eV, dipole correction) relaxed up to 6 Å on each side of the interface, and the same atoms of each slab alone, for up to three pairs of endings. The values are those of the pair with the highest work of separation less the cost of its two cuts, which is the potential's less what the bare slabs gain in DFT. Band edges are those of the unstrained bulk crystals in HSE06, plus any spin–orbit shift from r²SCAN in VASP, lined up by the atoms' potentials in each slab's middle, and followed to the interface along any field there.", "check_against_measurements": {"summary": "The barriers were compared with published measurements on 249 pairs, whatever face was measured and with a pair's two barriers related by its measured gap, and were 0.45 eV off for electrons and 0.53 for holes (root mean square), with the largest misses on wide gaps. Their differences between two substrates under one metal beat predicting none, though for electrons only narrowly without the gaps of over 5 eV, but those between two metals on one substrate didn't: they were 0.44 eV off against 0.38, though 70% of those measured at 0.2 eV or more had the right sign. The works were compared with those of 62 pairs, mostly from liquid drops on ceramics or glass and then raised by 28% (the median by which the solid metals' calculated surface energies exceed their liquids' measured surface tensions), and were 0.76 J/m² too high on average, most of all on nitrides, SiC and diamond, and their differences were worse than predicting none (1.04 against 0.54 J/m²). The dipole is unchecked. Where two metals' barriers were calculated to differ by 0.65 eV or more, the measured difference was typically a third of that, so a ranking of metals is the calculation's, and may not hold in real contacts. The 25 electron barriers that were calculated at 0.6 eV or less, with 1.5 eV or more for holes, were 0.5 eV too low on average. About a fifth of the library was added after this comparison: most of its magnets, ordered alloys and semimetals, every crystal of over 24 atoms, and those with Pr, Nd or a noble gas. Eleven electron barriers with those metals, seven of them Cr's, were then 0.77 eV off, or 0.43 without Cr on BN, which was 2.2 eV too low. Three more were stopped unfinished.", "properties": {"electron barrier": {"bar": "missed, with an error in a change of substrate of 0.63 eV, against a bar of 0.40 and 1.31 for predicting no change", "least_change_taken_as_resolved": "0.65 eV"}, "hole barrier": {"bar": "missed, with an error in a change of substrate of 0.80 eV, against a bar of 0.40 and 1.71 for predicting no change", "least_change_taken_as_resolved": "0.8 eV"}}, "failed": {"a barrier's change between two metals on one substrate": "an error of 0.44 eV, against a bar of 0.40 and 0.38 for predicting no change", "work of separation": "an error in a change of 1.04 J/m², against a bar of 0.45 and 0.54 for predicting no change"}}, "known_limit": "Against measurements of liquid metals on crystals with a gap, this method's works of separation did worse than predicting no change. They are those of ideal, clean faces, and can be many times the measured ones, above all on diamond, SiC and nitrides.", "warnings": ["Nothing tests how far the two crystals would react in time, or whether this interface could be grown. Other faces, endings or oxygen contents can give very different values."], "caution": "Some of these results are doubtful; see the notes after them.", "substrate": {"formula": "MoSe2", "space_group": "P6_3/mmc", "lattice_lengths_A": [3.31, 3.31, 13.126], "face": "(0001)", "cells_in_the_ending": 1, "outer_planes_before_relaxing": "Se, Mo at 1.7 Å", "on_the_relaxed_bare_face": "each element's outermost atom lies at a depth of 0.0 Å for Se and 1.7 Å for Mo", "hse06_gap_eV": 1.4, "r2scan_rvv10_gap_without_spin_orbit_coupling_eV": 1.0, "spin_orbit_coupling_included": true, "bare_ionisation_energy_eV": 5.4, "bare_electron_affinity_eV": 4.0}, "film": {"formula": "TiSe", "space_group": "P6_3/mmc", "lattice_lengths_A": [3.415, 3.415, 6.753], "face": "(10-10)", "cells_in_the_ending": 1, "outer_planes_before_relaxing": "Se, Ti₂ at 1.0 Å, Se at 2.0 Å, Se at 3.0 Å", "on_the_relaxed_bare_face": "each element's outermost atom lies at a depth of 0.0 Å for Se and 1.3 Å for Ti", "note": "The lattice lengths are the unstrained crystal's, and the bare levels the strained film's.", "bare_work_function_eV": 3.98}, "fit": "5 cells of TiSe(10-10) on 12 of MoSe₂(0001), with [0001] along [11-20], in 113.9 Å² and 224 atoms; the film is strained by +0.7% and −2.0% in the plane and +1.0% along its normal", "values": {"electron_barrier_eV": 0.32, "hole_barrier_eV": 1.08, "work_of_separation_J_per_m2": 0.28, "shortest_distance_across_A": 3.32, "interface_dipole_eV": -0.34}, "standard_errors": {}, "definitions": {"electron_barrier_eV": "The substrate's conduction edge less the Fermi level.", "hole_barrier_eV": "The Fermi level less the substrate's valence edge.", "work_of_separation_J_per_m2": "The energy to part the interface into two relaxed slabs, with the film still strained.", "shortest_distance_across_A": "The shortest distance between an atom of the substrate and one of the film.", "interface_dipole_eV": "How far joining raises the film's levels against the substrate's, from where a common vacuum level puts them."}, "search": ["the learned potential PET-MAD, with D3's dispersion, relaxed 32 placings, and has a work of separation of 0.30 J/m² for this one", "MoSe₂ ends, before relaxing and in one cell of its face, in Se, Mo at 1.7 Å", "TiSe ends, before relaxing and in one cell of its face, in Se, Ti₂ at 1.0 Å, Se at 2.0 Å, Se at 3.0 Å"], "other_endings": [], "bonding": "shortest distance across 3.32 Å (Se–Se, the film's atom first); contacts within 1.17 times their covalent radii and 0.7 Å of both atoms' shortest: none", "structure": {"cell_A": [[-6.62, 0.0, 0.0], [0.0, -17.199, 0.0], [0.0, 0.0, 50.4]], "symbols": "Se Mo Se Se Mo Se Se Mo Se Se Mo Se Se Mo Se Se Mo Se Se Mo Se Se Mo Se Se Mo Se Se Mo Se Se Mo Se Se Mo Se Se Mo Se Se Mo Se Se Mo Se Se Mo Se Se Mo Se Se Mo Se Se Mo Se Se Mo Se Se Mo Se Se Mo Se Se Mo Se Se Mo Se Se Mo Se Se Mo Se Se Mo Se Se Mo Se Se Mo Se Se Mo Se Se Mo Se Se Mo Se Se Mo Se Se Mo Se Se Mo Se Se Mo Se Se Mo Se Se Mo Se Se Mo Se Se Mo Se Se Mo Se Se Mo Se Se Mo Se Se Mo Se Se Mo Se Se Mo Se Se Mo Se Se Mo Se Se Ti Ti Se Se Ti Ti Se Se Ti Ti Se Se Ti Ti Se Se Ti Ti Se Se Ti Ti Se Se Ti Ti Se Se Ti Ti Se Se Ti Ti Se Se Ti Ti Se Se Ti Ti Se Se Ti Ti Se Se Ti Ti Se Se Ti Ti Se Se Ti Ti Se Se Ti Ti Se Se Ti Ti Se Se Ti Ti Se Se Ti Ti Se Se Ti Ti Se", "substrate_atoms": 144, "positions_from_the_learned_potential_A": [[-3.31, -13.38, 6.61], [-4.96, -12.42, 8.26], [-3.31, -13.38, 9.91], [-4.96, -12.42, 13.2], [-3.31, -13.38, 14.86], [-4.96, -12.42, 16.51], [-3.31, -13.38, 19.76], [-4.96, -12.42, 21.42], [-3.31, -13.38, 23.08], [-4.96, -12.38, 26.33], [-3.29, -13.38, 27.95], [-4.96, -12.47, 29.59], [-6.62, -13.38, 6.61], [-1.65, -12.42, 8.26], [-6.62, -13.38, 9.91], [-1.66, -12.42, 13.2], [-0.0, -13.38, 14.86], [-1.66, -12.42, 16.51], [-0.0, -13.38, 19.76], [-1.66, -12.42, 21.42], [-0.0, -13.38, 23.08], [-1.65, -12.37, 26.32], [-0.01, -13.38, 27.95], [-1.65, -12.45, 29.64], [-1.65, -10.51, 6.61], [-3.31, -9.56, 8.26], [-1.65, -10.51, 9.91], [-3.31, -9.56, 13.2], [-1.66, -10.51, 14.86], [-3.31, -9.56, 16.51], [-1.66, -10.51, 19.76], [-3.31, -9.56, 21.42], [-1.66, -10.51, 23.08], [-3.3, -9.53, 26.4], [-1.65, -10.51, 28.03], [-3.3, -9.58, 29.71], [-3.31, -7.64, 6.61], [-4.96, -6.69, 8.26], [-3.31, -7.65, 9.91], [-4.96, -6.69, 13.2], [-3.31, -7.64, 14.86], [-4.96, -6.69, 16.51], [-3.31, -7.64, 19.76], [-4.96, -6.69, 21.42], [-3.31, -7.64, 23.08], [-4.96, -6.69, 26.42], [-3.3, -7.64, 28.08], [-4.96, -6.66, 29.7], [-4.96, -10.51, 6.61], [-6.62, -9.56, 8.26], [-4.96, -10.51, 9.91], [-0.0, -9.56, 13.2], [-4.96, -10.51, 14.86], [-0.0, -9.56, 16.51], [-4.96, -10.51, 19.76], [-0.0, -9.56, 21.42], [-4.96, -10.51, 23.08], [-6.62, -9.53, 26.4], [-4.96, -10.5, 28.03], [-6.62, -9.58, 29.71], [-6.62, -7.64, 6.61], [-1.65, -6.69, 8.26], [-6.62, -7.65, 9.91], [-1.66, -6.69, 13.2], [-0.0, -7.64, 14.86], [-1.66, -6.69, 16.51], [-0.0, -7.64, 19.76], [-1.66, -6.69, 21.42], [-0.0, -7.64, 23.08], [-1.65, -6.69, 26.42], [-0.0, -7.64, 28.08], [-1.65, -6.67, 29.74], [-1.65, -4.78, 6.61], [-3.31, -3.82, 8.26], [-1.65, -4.78, 9.91], [-3.31, -3.82, 13.2], [-1.66, -4.78, 14.86], [-3.31, -3.82, 16.51], [-1.66, -4.78, 19.76], [-3.31, -3.82, 21.42], [-1.66, -4.78, 23.08], [-3.3, -3.85, 26.37], [-1.65, -4.76, 28.06], [-3.3, -3.77, 29.68], [-3.31, -1.91, 6.61], [-4.96, -0.96, 8.26], [-3.31, -1.91, 9.91], [-4.96, -0.96, 13.2], [-3.31, -1.91, 14.86], [-4.96, -0.96, 16.51], [-3.31, -1.91, 19.76], [-4.96, -0.96, 21.42], [-3.31, -1.91, 23.08], [-4.96, -0.97, 26.3], [-3.29, -1.9, 27.97], [-4.96, -0.9, 29.56], [-4.96, -4.78, 6.61], [-6.62, -3.82, 8.26], [-4.96, -4.78, 9.91], [-0.0, -3.82, 13.2], [-4.96, -4.78, 14.86], [-0.0, -3.82, 16.51], [-4.96, -4.78, 19.76], [-0.0, -3.82, 21.42], [-4.96, -4.78, 23.08], [-6.62, -3.85, 26.37], [-4.96, -4.76, 28.05], [-6.62, -3.77, 29.68], [-6.62, -1.91, 6.61], [-1.65, -0.96, 8.26], [-6.62, -1.91, 9.91], [-1.66, -0.96, 13.2], [-0.0, -1.91, 14.86], [-1.66, -0.96, 16.51], [-0.0, -1.91, 19.76], [-1.66, -0.96, 21.42], [-0.0, -1.91, 23.08], [-1.65, -0.97, 26.3], [-0.01, -1.9, 27.97], [-1.65, -0.92, 29.63], [-1.65, -16.24, 6.61], [-3.31, -15.29, 8.26], [-1.65, -16.25, 9.91], [-3.31, -15.29, 13.2], [-1.66, -16.24, 14.86], [-3.31, -15.29, 16.51], [-1.66, -16.24, 19.76], [-3.31, -15.29, 21.42], [-1.66, -16.24, 23.08], [-3.3, -15.27, 26.27], [-1.65, -16.24, 27.92], [-3.3, -15.3, 29.57], [-4.96, -16.24, 6.61], [-6.62, -15.29, 8.26], [-4.96, -16.25, 9.91], [-0.0, -15.29, 13.2], [-4.96, -16.24, 14.86], [-0.0, -15.29, 16.51], [-4.96, -16.24, 19.76], [-0.0, -15.29, 21.42], [-4.96, -16.24, 23.08], [-0.0, -15.27, 26.27], [-4.96, -16.22, 27.92], [-0.0, -15.3, 29.58], [-1.6, -16.89, 43.79], [-0.15, -1.41, 42.5], [-3.06, -1.41, 42.5], [-4.91, -3.13, 41.88], [-1.6, -1.42, 40.56], [-6.52, -3.14, 39.75], [-3.3, -3.14, 39.75], [-4.91, -1.42, 38.73], [-1.6, -16.9, 37.72], [-6.62, -1.42, 36.7], [-3.21, -1.42, 36.7], [-4.92, -3.14, 35.9], [-1.6, -1.42, 34.58], [-6.38, -16.9, 33.94], [-3.44, -16.89, 33.96], [-4.9, -1.43, 32.74], [-1.6, -3.13, 43.79], [-0.15, -4.85, 42.5], [-3.06, -4.85, 42.5], [-4.91, -6.57, 41.88], [-1.6, -4.86, 40.56], [-6.52, -6.58, 39.75], [-3.3, -6.58, 39.75], [-4.91, -4.86, 38.73], [-1.6, -3.14, 37.72], [-6.62, -4.87, 36.71], [-3.2, -4.86, 36.7], [-4.91, -6.58, 35.9], [-1.6, -4.86, 34.59], [-6.38, -3.15, 33.94], [-3.44, -3.15, 33.96], [-4.91, -4.88, 32.7], [-1.6, -6.57, 43.79], [-0.15, -8.29, 42.5], [-3.06, -8.29, 42.5], [-4.91, -10.01, 41.88], [-1.6, -8.3, 40.56], [-6.52, -10.02, 39.75], [-3.3, -10.02, 39.75], [-4.91, -8.3, 38.73], [-1.61, -6.58, 37.72], [-6.62, -8.3, 36.71], [-3.21, -8.31, 36.7], [-4.92, -10.02, 35.89], [-1.6, -8.29, 34.59], [-6.38, -6.58, 33.96], [-3.44, -6.58, 33.96], [-4.91, -8.29, 32.7], [-1.6, -10.01, 43.79], [-0.15, -11.73, 42.5], [-3.06, -11.73, 42.5], [-4.91, -13.45, 41.88], [-1.6, -11.74, 40.56], [-6.52, -13.46, 39.75], [-3.3, -13.46, 39.75], [-4.91, -11.74, 38.73], [-1.6, -10.02, 37.72], [-6.62, -11.74, 36.71], [-3.21, -11.73, 36.7], [-4.91, -13.46, 35.9], [-1.6, -11.73, 34.58], [-6.39, -10.01, 33.94], [-3.44, -10.01, 33.95], [-4.91, -11.72, 32.73], [-1.6, -13.45, 43.79], [-0.15, -15.17, 42.5], [-3.06, -15.17, 42.5], [-4.91, -16.89, 41.88], [-1.6, -15.18, 40.56], [-6.52, -16.9, 39.75], [-3.3, -16.9, 39.75], [-4.91, -15.18, 38.73], [-1.61, -13.46, 37.72], [-6.62, -15.17, 36.71], [-3.2, -15.19, 36.7], [-4.92, -16.9, 35.9], [-1.6, -15.17, 34.58], [-6.37, -13.45, 33.95], [-3.44, -13.45, 33.95], [-4.91, -15.17, 32.68]], "relaxed_positions_A": [[-3.31, -13.38, 6.61], [-4.96, -12.42, 8.26], [-3.31, -13.38, 9.91], [-4.96, -12.42, 13.2], [-3.31, -13.38, 14.86], [-4.96, -12.42, 16.51], [-3.31, -13.38, 19.76], [-4.96, -12.42, 21.42], [-3.31, -13.38, 23.08], [-4.97, -12.39, 26.28], [-3.3, -13.38, 27.91], [-4.97, -12.47, 29.56], [-6.62, -13.38, 6.61], [-1.65, -12.42, 8.26], [-6.62, -13.38, 9.91], [-1.66, -12.42, 13.2], [0.0, -13.38, 14.86], [-1.66, -12.42, 16.51], [0.0, -13.38, 19.76], [-1.66, -12.42, 21.42], [0.0, -13.38, 23.08], [-1.66, -12.38, 26.28], [-0.01, -13.38, 27.91], [-1.66, -12.45, 29.6], [-1.65, -10.51, 6.61], [-3.31, -9.56, 8.26], [-1.65, -10.51, 9.91], [-3.31, -9.56, 13.2], [-1.66, -10.51, 14.86], [-3.31, -9.56, 16.51], [-1.66, -10.51, 19.76], [-3.31, -9.56, 21.42], [-1.66, -10.51, 23.08], [-3.31, -9.53, 26.34], [-1.66, -10.51, 27.98], [-3.31, -9.58, 29.66], [-3.31, -7.64, 6.61], [-4.96, -6.69, 8.26], [-3.31, -7.65, 9.91], [-4.96, -6.69, 13.2], [-3.31, -7.64, 14.86], [-4.96, -6.69, 16.51], [-3.31, -7.64, 19.76], [-4.96, -6.69, 21.42], [-3.31, -7.64, 23.08], [-4.97, -6.69, 26.36], [-3.31, -7.64, 28.02], [-4.97, -6.67, 29.66], [-4.96, -10.51, 6.61], [-6.62, -9.56, 8.26], [-4.96, -10.51, 9.91], [0.0, -9.56, 13.2], [-4.96, -10.51, 14.86], [0.0, -9.56, 16.51], [-4.96, -10.51, 19.76], [0.0, -9.56, 21.42], [-4.96, -10.51, 23.08], [-6.62, -9.53, 26.34], [-4.97, -10.51, 27.98], [-6.63, -9.58, 29.66], [-6.62, -7.64, 6.61], [-1.65, -6.69, 8.26], [-6.62, -7.65, 9.91], [-1.66, -6.69, 13.2], [0.0, -7.64, 14.86], [-1.66, -6.69, 16.51], [0.0, -7.64, 19.76], [-1.66, -6.69, 21.42], [0.0, -7.64, 23.08], [-1.66, -6.69, 26.37], [-0.0, -7.64, 28.02], [-1.66, -6.67, 29.69], [-1.65, -4.78, 6.61], [-3.31, -3.82, 8.26], [-1.65, -4.78, 9.91], [-3.31, -3.82, 13.2], [-1.66, -4.78, 14.86], [-3.31, -3.82, 16.51], [-1.66, -4.78, 19.76], [-3.31, -3.82, 21.42], [-1.66, -4.78, 23.08], [-3.31, -3.84, 26.33], [-1.66, -4.77, 28.01], [-3.31, -3.78, 29.64], [-3.31, -1.91, 6.61], [-4.96, -0.96, 8.26], [-3.31, -1.91, 9.91], [-4.96, -0.96, 13.2], [-3.31, -1.91, 14.86], [-4.96, -0.96, 16.51], [-3.31, -1.91, 19.76], [-4.96, -0.96, 21.42], [-3.31, -1.91, 23.08], [-4.97, -0.97, 26.27], [-3.31, -1.9, 27.94], [-4.97, -0.91, 29.55], [-4.96, -4.78, 6.61], [-6.62, -3.82, 8.26], [-4.96, -4.78, 9.91], [0.0, -3.82, 13.2], [-4.96, -4.78, 14.86], [0.0, -3.82, 16.51], [-4.96, -4.78, 19.76], [0.0, -3.82, 21.42], [-4.96, -4.78, 23.08], [-6.62, -3.84, 26.33], [-4.97, -4.76, 28.0], [-6.62, -3.78, 29.64], [-6.62, -1.91, 6.61], [-1.65, -0.96, 8.26], [-6.62, -1.91, 9.91], [-1.66, -0.96, 13.2], [0.0, -1.91, 14.86], [-1.66, -0.96, 16.51], [0.0, -1.91, 19.76], [-1.66, -0.96, 21.42], [0.0, -1.91, 23.08], [-1.66, -0.97, 26.26], [-0.01, -1.9, 27.94], [-1.66, -0.92, 29.59], [-1.65, -16.24, 6.61], [-3.31, -15.29, 8.26], [-1.65, -16.25, 9.91], [-3.31, -15.29, 13.2], [-1.66, -16.24, 14.86], [-3.31, -15.29, 16.51], [-1.66, -16.24, 19.76], [-3.31, -15.29, 21.42], [-1.66, -16.24, 23.08], [-3.31, -15.27, 26.24], [-1.66, -16.24, 27.89], [-3.3, -15.29, 29.55], [-4.96, -16.24, 6.61], [-6.62, -15.29, 8.26], [-4.96, -16.25, 9.91], [0.0, -15.29, 13.2], [-4.96, -16.24, 14.86], [0.0, -15.29, 16.51], [-4.96, -16.24, 19.76], [0.0, -15.29, 21.42], [-4.96, -16.24, 23.08], [-0.01, -15.27, 26.24], [-4.97, -16.22, 27.89], [-0.01, -15.29, 29.55], [-1.6, -16.89, 43.88], [-0.15, -1.41, 42.59], [-3.06, -1.42, 42.59], [-4.91, -3.14, 41.97], [-1.6, -1.42, 40.64], [-6.52, -3.14, 39.84], [-3.3, -3.14, 39.84], [-4.91, -1.42, 38.82], [-1.6, -16.9, 37.76], [-6.61, -1.42, 36.68], [-3.22, -1.42, 36.7], [-4.91, -3.14, 35.93], [-1.61, -1.42, 34.61], [-6.42, -16.91, 34.01], [-3.41, -16.88, 34.02], [-4.9, -1.44, 32.82], [-1.6, -3.13, 43.88], [-0.15, -4.85, 42.59], [-3.06, -4.86, 42.59], [-4.91, -6.57, 41.97], [-1.6, -4.86, 40.64], [-6.52, -6.58, 39.84], [-3.3, -6.58, 39.84], [-4.91, -4.86, 38.82], [-1.6, -3.14, 37.76], [-6.61, -4.87, 36.69], [-3.21, -4.86, 36.68], [-4.91, -6.58, 35.92], [-1.59, -4.87, 34.62], [-6.42, -3.15, 34.01], [-3.4, -3.17, 34.02], [-4.92, -4.87, 32.77], [-1.6, -6.57, 43.88], [-0.15, -8.29, 42.59], [-3.06, -8.3, 42.59], [-4.91, -10.01, 41.97], [-1.6, -8.3, 40.64], [-6.52, -10.02, 39.84], [-3.3, -10.02, 39.84], [-4.91, -8.3, 38.82], [-1.61, -6.58, 37.76], [-6.61, -8.29, 36.68], [-3.22, -8.31, 36.69], [-4.92, -10.02, 35.92], [-1.6, -8.29, 34.62], [-6.41, -6.59, 34.01], [-3.41, -6.57, 34.0], [-4.91, -8.29, 32.77], [-1.6, -10.01, 43.88], [-0.15, -11.73, 42.59], [-3.06, -11.74, 42.59], [-4.91, -13.45, 41.97], [-1.6, -11.74, 40.64], [-6.52, -13.46, 39.84], [-3.3, -13.46, 39.84], [-4.91, -11.74, 38.82], [-1.6, -10.02, 37.76], [-6.61, -11.75, 36.69], [-3.22, -11.73, 36.69], [-4.91, -13.46, 35.93], [-1.6, -11.73, 34.61], [-6.42, -10.0, 34.0], [-3.4, -10.0, 34.02], [-4.91, -11.72, 32.81], [-1.6, -13.45, 43.88], [-0.15, -15.17, 42.59], [-3.06, -15.18, 42.59], [-4.91, -16.89, 41.97], [-1.6, -15.18, 40.64], [-6.52, -16.9, 39.84], [-3.3, -16.9, 39.84], [-4.91, -15.18, 38.82], [-1.61, -13.46, 37.76], [-6.61, -15.17, 36.69], [-3.21, -15.19, 36.68], [-4.92, -16.9, 35.93], [-1.59, -15.18, 34.61], [-6.42, -13.45, 34.01], [-3.4, -13.46, 34.01], [-4.92, -15.17, 32.77]], "largest_force_eV_per_A": 0.049}, "notes_on_the_results": {"warnings": ["The calculated cell of TiSe differs in shape from its measured one by over 5%, so the fit and the strains may not be the real crystal's."]}, "run_times": ["structure search with the learned potential PET-MAD and D3 (224 atoms): 202 s on 16 vCPUs (AMD EPYC).", "r²SCAN+rVV10 potentials and edges of a bulk crystal in our DFT code (6 atoms): 5 s on 16 vCPUs (AMD EPYC).", "HSE06 band edges of a bulk crystal in our DFT code (6 atoms): 9 s on 16 vCPUs (AMD EPYC).", "r²SCAN+rVV10 relaxation of a slab in our DFT code (224 atoms): 1,367 s on 60 vCPUs (Intel Xeon).", "r²SCAN+rVV10 single point of a slab in our DFT code (224 atoms): 543 s on 60 vCPUs (Intel Xeon).", "r²SCAN+rVV10 relaxation of a slab in our DFT code, 2 runs (80 to 144 atoms): 283 to 482 s each on 16 vCPUs (AMD EPYC, Intel Xeon).", "r²SCAN+rVV10 single point of a slab in our DFT code, 2 runs (80 to 144 atoms): 174 to 298 s each on 16 vCPUs (Intel Xeon)."]}